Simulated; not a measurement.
{"title": "Selective deposition: Hf(NMe₂)₄ [tetrakis(dimethylamido)hafnium] on a layer of the inhibitor aniline on bare Cu(100)", "layer": {"each_molecule_binds_by": "aniline → C₆H₆N* + ½ H₂", "molecules_in_the_full_cell": 4, "molecules_per_nm2": 3.9, "note": "The layer is taken as given here, whether or not it would form and last at a process's temperature."}, "notation": "A star marks what is bound to the surface, and an inhibitor's group is written as its formula in square brackets.", "series": [{"series": "Selective deposition: Hf(NMe₂)₄ [tetrakis(dimethylamido)hafnium] on a layer of aniline on each surface", "what_changes": "the surface"}, {"series": "Selective deposition: each precursor on a layer of aniline on bare Cu(100)", "what_changes": "the precursor"}, {"series": "Selective deposition: Hf(NMe₂)₄ [tetrakis(dimethylamido)hafnium] on a layer of each inhibitor on bare Cu(100)", "what_changes": "the inhibitor"}], "method": {"slab": "The slab was cut from the bulk crystal, with 4 atomic layers. The lowest 2 are held at the bulk's places. Learned potentials proposed the layer's packing. For this record DFT relaxed all but the 32 held atoms of the slab's 116 (Cu₆₄C₂₄H₂₄N₄), in a periodic cell of 10.07 by 10.07 Å at 90° (1.01 nm²) that is 30 Å high. Those atoms and that height are the full layer's.", "dft": "Plane-wave PAW DFT, with a cutoff of 510 eV (around which the plane waves fade out), a 2×2 mesh of k-points shifted from Γ by 0.5 and 0.5 of a step, Gaussian smearing of 0.2 eV and a dipole correction. Each gas is one molecule in a box, at the same cutoff. Structures were converged on r²SCAN+rVV10's own forces, to 0.05 eV/Å, or at worst 0.1, unless a doubt says otherwise, by our optimiser, in which a learned potential only chooses the next point. Each energy is then a single point with a search for lower electronic states, magnetic ones included. The values in optB88-vdW and rev-vdW-DF2 are such single points on r²SCAN+rVV10's structures, and not those methods' own minima or saddles.", "search": "The structures were proposed by the potential PET-MAD (PET-MAD-S 1.6, learned from r²SCAN without spin), with D3(BJ) added. For binding, the whole precursor was dropped on the layer from up to 32 starts, and the lowest were briefly annealed with the layer. A reaction's own start counts as bound too, unless the potential's way in to it has a hump that would hinder it. A lower start behind such a hump is noted, or listed as a reaction if it binds by over 1.8 eV. Each search's energies count from the lowest, in DFT, of a few forms of the layer alone, among them any lower one that it had itself made. These reactions were searched, unless a note says otherwise: up to three sorts with the face itself, at the roomiest places that the layer leaves, and the likeliest of a few sorts of attack on the inhibitor. For each, the precursor was lowered into the layer from up to 32 starts, held with its bonds half made, and annealed. The lowest structures were climbed to saddles, or scanned along those bonds. Where the top was low, the precursor was also drawn back out by stages, to look for a higher point on its way in. DFT then converged the best path's top and its products, but didn't follow the path between them. A saddle has a negative curvature in DFT along the reacting bonds, and may have soft unstable motions besides. Where none was reached, the top is a structure that springs held, without the springs' energy, which can lie above or below the true saddle. Where the way in has a top too, the values are for the one whose free energy at 500 K is estimated to be higher, and each rate takes whichever is higher by its own method and temperature. One search or more was repeated with springs that keep the face's reacting atoms or the attacked inhibitor in place, as its first path had strayed. That can also bar a real path, such as one that pulls an atom out of the face. A second learned potential also annealed some of the best structures, and its structure is used where DFT found that clearly lower. A lower pose or path, or another reaction altogether, may exist.", "warnings": "The optimiser's points go through the program's interface for dynamics, which can warn of a trajectory's energy whenever the search jumps to an unrelated structure. A real change of electronic state at a given structure shows against its single point, and is then listed as a doubt.", "states": "All of these are r²SCAN+rVV10's, unless a key names another method. An atom's number is its place in the cell, and a bonded neighbour is any atom within about 1.3 times the sum of the covalent radii, which at a saddle can be a mere contact. Energies count from the surface before the step, with any arriving gas far away. The dipole is the whole cell's, and is positive where its positive end is on top. The room above a site is the mean distance to the inhibitors' nearest heavy atom from points 1.5, 3 and 4.5 Å above it, each counted up to 6 Å. Positions are those of the precursor and the atoms that hold it, with the vacuum along +z.", "rates": "Rates are by transition-state theory, from each named method's energies on r²SCAN+rVV10's structures, with a value for each temperature. The spread is the range of the methods' logarithms. rev-vdW-DF2 and optB88-vdW are close kin, so their agreement shows little. Gases are ideal, with their translation, rigid rotation, symmetry number and spin. Estimated vibrations come from a rule of ours, which turns a gas's rigid motions into soft vibrations and is fitted to calculated ones, so their prefactors are only typical ones. On 919 calculated states, most of them outside that fit, it misses the free energy's thermal part by 12% on average (about 13-fold in a rate at 280 °C), and by far more with bulky ligands, so it's shifted to match a like calculated state where there is one. For a bulky precursor that is bonded or reacting on an insulator's layer, that shift instead comes from fits of ours to how tightly its structure is held, made on about 4,000 calculated states. With each face left out in turn, they miss those states' thermal part by 5% on average (about threefold in a rate at 250 °C). They're less sure in the most crowded states, and at a top that is no saddle. On a conductor's layer the same fits are used, and are less sure, since they were made on insulators. They're corrected there by half of their mean miss on the clean face, for that precursor or else for others. Every site is taken to cover 0.2 nm², to match the calculated one, to ignore its neighbours and to trap each molecule that strikes it while it's empty. Desorption follows from that by detailed balance. “At once” marks a constant over kT/h, about 10¹³ s⁻¹, where this theory fails and no spread is given. A reaction's rate is how fast an unreacted site is converted for good, if that were its only reaction. A product can fall back until its by-product leaves, or until a further step uses it up, which is assumed to take a second. Only the time that a site spends unreacted is counted, so a rate can exceed that step's. An H atom that splits off an arriving molecule on a metal is assumed not to return. The rate includes the wait for a molecule, so it can't exceed the collisions, and methods that all reach that limit may still differ on the barrier. Tunnelling, other conformers and a weakly bound molecule's free gliding are left out, so the spread isn't the whole error. These are single steps on an ideal face, and not rates of growth."}, "known_errors": ["This method's transition states missed our check against measurements: r²SCAN+rVV10 put 18 of 19, mostly of small molecules on silicon and metals, lower against the gas than experiments do, and was off by 0.38 eV on average (76% of their mean size, or 3.7 decades in a rate at 250 °C), and rev-vdW-DF2 by 0.30 eV (59%). A second check judged r²SCAN+rVV10's mean errors by pass marks that we fixed beforehand. Its measurements are mostly of small molecules, and its desorptions mostly of weakly bound ones, near 200 K. The 55 free-energy barriers to desorption from metals were 22% off, mostly too high, which passes, but is no better than guessing one value for all (rev-vdW-DF2 was 30% off, mostly too low, and misses). Without Au and Ag r²SCAN+rVV10's error is 32%, which would miss. The 31 on bare oxides and graphite were 18% off, which passes (rev-vdW-DF2 was 29% off, and misses). The 20 prefactors of desorption were 1.5 decades off, mostly too high, which only just passes, but is no better than guessing one value for all. The 16 free-energy barriers to a first reaction on metals were 26% off, mostly too low, which misses (rev-vdW-DF2 was 26% off, mostly too low, and misses). The 14 free-energy barriers to a layer's decomposition on metals were 51% off, mostly too high, which misses, and is no better than guessing one value for all (rev-vdW-DF2 was 50% off, and misses). The worst was four times too high, in a perfect layer that left its fragments no free site, and 3 more layers gave no value. The 10 chances that a precursor reacts at a collision were 4.2 decades off, too high in 8, which misses, and is no better than guessing one value for all (rev-vdW-DF2 was 4.0 decades off, too high in 8, and misses). About half of those references are our estimates from the dose that saturates a face, whereas the calculation is for its best site. The 12 chances that H₂ or CH₄ reacts at a collision with a metal were 1.6 decades off, too high in 12, which passes (rev-vdW-DF2 was 1.0 decades off, too high in 10, and passes). The 43 full layers' densities were 27% off, which misses. On metals the outcome was right for 42 of 43 molecules that react on heating, and 18 of 27 that leave whole, which misses. Another 5 of its slowest cases hadn't ended. No rate was checked for a precursor of Mo, Ru or Hf, on a native oxide, or for any precursor on a layer.", "The layer is one packing in a small periodic cell, on an ideal slab, and a missing molecule repeats in every cell. A real layer has a range of gaps, and boundaries and dirt, and can spread aside to make room. A co-reactant can also change it, as by hydrolysing a silane's remaining ligands. So these numbers don't say whether a real film grows. No barrier in a layer has been checked against a measurement.", "Forty cases on layers were searched again, from another seed and with twice the effort. In r²SCAN+rVV10, 76 bound states moved by 0.06 eV on average (5% of the binding), and three were lower by 0.2 to 0.9 eV. 126 reactions' tops moved by 0.15 eV (13% of their mean distance from the gas's level): 12 were lower by 0.2 to 1.3 eV, and 14 higher by 0.2 to 1.0. So the fastest rate at 250 °C moved over a hundredfold on 17 of 75 faces. Both searches share their potentials and their rules for sites, and can miss the same path.", "Outside the rates, energies are electronic ones, extrapolated to no smearing, with no zero-point, thermal or entropy terms and no spin–orbit coupling. They hold for this slab and coverage, and the slab's size wasn't varied for this case.", "These are calculated steps on ideal slabs, and no forecast of whether or where a film grows, even where the methods agree. A rule that we built on such steps called 22 of 50 published cases of selective deposition rightly (44%), where always saying “no selectivity” gets 25."], "on_the_full_layer": {"the_layer_alone": {"room_above_the_roomiest_site_Å": 1.9, "work_function_eV": 3.8, "dipole_e_Å": 0.45}, "binding": {"value": {"quantity": "adsorption energy of the whole precursor, which is negative where it binds", "eV": {"r²SCAN+rVV10": -0.8, "optB88-vdW": -1.03, "rev-vdW-DF2": -0.68}, "agreement": "The slab's 3 methods with dispersion agree on the sign, and span 0.35 eV, or 44% of r²SCAN+rVV10's value."}, "held_by": "no bond or hydrogen bond, going by distances", "shortest_distances_Å": {"its H to an inhibitor's C": 2.69}, "height_of_its_Hf_above_the_undisturbed_layer's_highest_heavy_atom_Å": 2.8, "bader_charge_of_the_bound_molecule_e": 0.0}, "reactions": [{"sort": "scission of its Hf–NMe₂ bond", "equation": "Hf(NMe₂)₄ → Hf(NMe₂)₃* + NMe₂*"}, {"sort": "scission of one of its C–H bonds", "equation": "Hf(NMe₂)₄ → C₈H₂₃HfN₄* + H*, by C–H scission", "outcome": "DFT converged a saddle, which in the learned potential leads from the whole precursor to the products. On the way in between the inhibitors, the potential found no hump that lay above both its own top of the reaction and a level 1.1 eV under the gas.", "values": [{"quantity": "energy of the saddle, from the layer and the gas apart", "eV": {"r²SCAN+rVV10": 1.04, "optB88-vdW": 0.77, "rev-vdW-DF2": 1.21}, "agreement": "The slab's 3 methods with dispersion agree on the sign, and span 0.44 eV, or 42% of r²SCAN+rVV10's value."}, {"quantity": "barrier, from the bound precursor to the saddle", "eV": {"r²SCAN+rVV10": 1.83, "optB88-vdW": 1.81, "rev-vdW-DF2": 1.89}, "agreement": "The slab's 3 methods with dispersion span 0.08 eV, or 4% of r²SCAN+rVV10's value."}, {"quantity": "reaction energy with all the products on the surface, from the layer and the gas apart", "eV": {"r²SCAN+rVV10": 0.21, "optB88-vdW": 0.0, "rev-vdW-DF2": 0.4}, "agreement": "The slab's 3 methods with dispersion span 0.40 eV, or 190% of r²SCAN+rVV10's value."}], "states": [{"state": "the reaction's top", "energy_eV": 1.04, "lengths_Å": {"C118–H121": 1.7, "H121–Cu59": 1.66, "C118–Cu59": 3.33}, "height_of_its_Hf_above_the_undisturbed_layer's_highest_heavy_atom_Å": 0.8, "bonded_neighbours_Å": {"Cu59": "H121 1.66, 8 Cu at 2.39 to 2.74", "C118": "H122 1.08, H123 1.09, N119 1.32", "H121": "Cu59 1.66"}, "bader_charges_e": {"Cu59": 0.08, "C118": 0.59, "H121": -0.2}, "work_function_eV": 3.37, "dipole_e_Å": 0.68}, {"state": "the products on the surface", "energy_eV": 0.21, "lengths_Å": {"C118–H121": 5.02, "H121–Cu59": 1.75, "C118–Cu59": 5.17}, "height_of_its_Hf_above_the_undisturbed_layer's_highest_heavy_atom_Å": 1.6, "bonded_neighbours_Å": {"Cu59": "H121 1.75, 8 Cu at 2.43 to 2.55", "C118": "H122 1.08, H123 1.09, N119 1.27", "H121": "Cu63 1.72, Cu59 1.75"}, "bader_charges_e": {"Cu59": 0.08, "C118": 0.75, "H121": -0.3}, "work_function_eV": 2.56, "dipole_e_Å": 1.15}], "positions_Å": {"the reaction's top": "Cu59 10.19 0.11 11.38; C82 7.46 0.42 15.79; C83 7.50 -0.95 16.12; Hf117 9.71 -0.15 17.43; C118 11.31 0.43 14.50; N119 10.75 -0.38 15.38; C120 11.29 -1.75 15.31; H121 10.94 0.18 12.86; H122 11.02 1.47 14.49; H123 12.31 0.20 14.13; H124 10.52 -2.47 15.58; H125 12.14 -1.88 15.99; H126 11.62 -1.96 14.29; C127 11.15 1.43 19.64; N128 11.19 0.97 18.26; C129 12.47 1.33 17.69; H130 11.96 0.97 20.23; H131 11.31 2.52 19.71; H132 10.20 1.18 20.11; H133 13.30 0.89 18.27; H134 12.62 2.42 17.71; H135 12.56 0.99 16.66; C136 7.82 1.85 18.78; N137 8.29 0.48 18.77; C138 7.60 -0.30 19.76; H139 8.32 2.46 18.02; H140 8.00 2.33 19.76; H141 6.74 1.92 18.59; H142 6.51 -0.34 19.58; H143 7.98 -1.32 19.79; H144 7.73 0.13 20.77; C145 9.26 -3.10 18.24; N146 10.14 -1.94 18.25; C147 11.38 -2.25 18.94; H148 9.12 -3.49 19.25; H149 8.27 -2.85 17.84; H150 9.67 -3.91 17.62; H151 11.93 -3.04 18.42; H152 12.03 -1.37 18.98; H153 11.19 -2.60 19.96"}}, {"sort": "an attack at the N that anchors the inhibitor, with a ligand going to the face's Cu", "equation": "[C₆H₆N]* + Hf(NMe₂)₄ → NMe₂* + [C₆H₆N]Hf(NMe₂)₃"}], "rates": {"celsius": [150, 250, 350], "gas_pressure_Pa": 10, "log10_collisions_with_a_site_per_second": [4.1, 4.1, 4.0], "the_whole_molecule": {"vibrations": "estimated", "entropy_of_adsorption_J_per_mol_K_at_250_C_and_1_bar": -215, "desorption": {"log10_prefactor_per_second_at_250_C": 19.1, "arrhenius_activation_energy_eV_at_250_C": {"r²SCAN+rVV10": 0.68, "optB88-vdW": 0.92}, "log10_rate_constant_per_second": {"r²SCAN+rVV10": [10.9, 12.5, "at once"], "rev-vdW-DF2": [12.3, "at once", "at once"], "optB88-vdW": [8.1, 10.2, 11.6], "spread": [4.2, null, null]}}, "log10_share_of_sites_taken_if_it_did_not_react": {"r²SCAN+rVV10": [-6.8, -8.4, -9.5], "rev-vdW-DF2": [-8.2, -9.6, -10.5], "optB88-vdW": [-4.0, -6.1, -7.6], "spread": [4.2, 3.5, 2.9]}}, "reactions": [{"equation": "Hf(NMe₂)₄ → Hf(NMe₂)₃* + NMe₂*"}, {"equation": "Hf(NMe₂)₄ → C₈H₂₃HfN₄* + H*, by C–H scission", "note": "By r²SCAN+rVV10 at 150 °C its H could return within a second, so its rate holds only if that H is carried off.", "vibrations": "estimated", "over_its_transition_state_from_the_bound_molecule": {"log10_prefactor_per_second_at_250_C": 10.4, "arrhenius_activation_energy_eV_at_250_C": {"r²SCAN+rVV10": 1.66, "rev-vdW-DF2": 1.72, "optB88-vdW": 1.64}, "log10_rate_constant_per_second": {"r²SCAN+rVV10": [-9.4, -5.6, -3.0], "rev-vdW-DF2": [-10.1, -6.2, -3.5], "optB88-vdW": [-9.1, -5.4, -2.8], "spread": [1.0, 0.8, 0.7]}}, "log10_reverse_rate_constant_per_second": {"r²SCAN+rVV10": [2.1, 4.0, 5.4], "rev-vdW-DF2": [2.2, 4.1, 5.4], "optB88-vdW": [2.7, 4.5, 5.8], "spread": [0.6, 0.5, 0.4]}, "log10_chance_that_a_colliding_molecule_reacts_before_it_leaves": {"r²SCAN+rVV10": [-20.3, -18.1, -16.6], "rev-vdW-DF2": [-22.5, -19.8, -18.0], "optB88-vdW": [-17.2, -15.6, -14.5], "spread": [5.3, 4.2, 3.5]}, "log10_rate_per_site_per_second_if_it_were_the_only_reaction": {"r²SCAN+rVV10": [-16.2, -14.0, -12.5], "rev-vdW-DF2": [-18.3, -15.8, -14.0], "optB88-vdW": [-13.1, -11.5, -10.4], "spread": [5.2, 4.3, 3.6]}}, {"equation": "[C₆H₆N]* + Hf(NMe₂)₄ → NMe₂* + [C₆H₆N]Hf(NMe₂)₃, where the inhibitor's group is in square brackets", "vibrations": "estimated", "over_its_transition_state_from_the_bound_molecule": {"log10_prefactor_per_second_at_250_C": 11.6, "log10_rate_constant_per_second": {"r²SCAN+rVV10": [-14.0, -9.1, -5.8], "rev-vdW-DF2": [-10.7, -6.5, -3.6], "optB88-vdW": [-10.0, -5.9, -3.1], "spread": [4.0, 3.2, 2.7]}}, "log10_rate_per_site_per_second_if_it_were_the_only_reaction": {"r²SCAN+rVV10": [-20.8, -17.5, -15.3], "rev-vdW-DF2": [-18.9, -16.0, -14.0], "optB88-vdW": [-14.0, -12.1, -10.7], "spread": [6.8, 5.4, 4.6]}}]}}, "on_the_layer_with_one_molecule_missing": {"the_layer_alone": {"room_above_the_roomiest_site_Å": 2.9, "work_function_eV": 3.73, "dipole_e_Å": 0.48}, "binding": {"value": {"quantity": "adsorption energy of the whole precursor, which is negative where it binds", "eV": {"r²SCAN+rVV10": -1.08, "optB88-vdW": -1.33, "rev-vdW-DF2": -0.93}, "agreement": "The slab's 3 methods with dispersion agree on the sign, and span 0.40 eV, or 37% of r²SCAN+rVV10's value."}, "held_by": "no bond or hydrogen bond, going by distances", "shortest_distances_Å": {"its H to the face's Cu": 2.83}, "height_of_its_Hf_above_the_undisturbed_layer's_highest_heavy_atom_Å": 1.1, "bader_charge_of_the_bound_molecule_e": 0.0}, "reactions": [{"sort": "scission of its Hf–NMe₂ bond", "equation": "Hf(NMe₂)₄ → Hf(NMe₂)₃* + NMe₂*", "outcome": "DFT converged a saddle, which in the learned potential leads from the whole precursor to the products. On the way in between the inhibitors, the potential found no hump that lay above both its own top of the reaction and a level 1.1 eV under the gas.", "values": [{"quantity": "energy of the saddle, from the layer and the gas apart", "eV": {"r²SCAN+rVV10": 0.43, "optB88-vdW": 0.0, "rev-vdW-DF2": 0.61}, "agreement": "The slab's 3 methods with dispersion span 0.61 eV, or 142% of r²SCAN+rVV10's value."}, {"quantity": "barrier, from the bound precursor to the saddle", "eV": {"r²SCAN+rVV10": 1.51, "optB88-vdW": 1.33, "rev-vdW-DF2": 1.54}, "agreement": "The slab's 3 methods with dispersion span 0.21 eV, or 14% of r²SCAN+rVV10's value."}, {"quantity": "reaction energy with all the products on the surface, from the layer and the gas apart", "eV": {"r²SCAN+rVV10": 0.1, "optB88-vdW": -0.46, "rev-vdW-DF2": 0.18}, "agreement": "The slab's 3 methods with dispersion disagree on the sign, and span 0.64 eV, or 640% of r²SCAN+rVV10's value."}], "states": [{"state": "the reaction's top", "energy_eV": 0.43, "lengths_Å": {"Hf104–N115": 3.2, "Hf104–Cu58": 3.54, "N115–Cu59": 2.33}, "height_of_its_Hf_above_the_undisturbed_layer's_highest_heavy_atom_Å": -0.1, "bonded_neighbours_Å": {"Cu59": "N115 2.33, 8 Cu at 2.37 to 2.58", "Hf104": "N106 2.03, N133 2.03, N124 2.04, N78 2.19, C123 2.83"}, "bader_charges_e": {"Cu58": 0.4, "Cu59": 0.14, "Hf104": 2.42, "N115": -1.18}, "work_function_eV": 3.07, "dipole_e_Å": 0.86}, {"state": "the products on the surface", "energy_eV": 0.1, "lengths_Å": {"Hf104–N115": 4.05, "Hf104–Cu58": 3.94, "N115–Cu59": 1.97}, "height_of_its_Hf_above_the_undisturbed_layer's_highest_heavy_atom_Å": 0.4, "bonded_neighbours_Å": {"Cu59": "N115 1.97, 8 Cu at 2.51 to 2.57", "Hf104": "N106 2.02, N133 2.02, N124 2.03, N78 2.17, C123 2.81"}, "bader_charges_e": {"Cu58": 0.42, "Cu59": 0.22, "Hf104": 2.4, "N115": -1.13}, "work_function_eV": 2.9, "dipole_e_Å": 0.96}]}, {"sort": "scission of one of its C–H bonds", "equation": "Hf(NMe₂)₄ → C₈H₂₃HfN₄* + H*, by C–H scission"}, {"sort": "an attack at the inhibitor's own N–H", "equation": "[C₆H₅N]H* + Hf(NMe₂)₄ → [C₆H₅N]Hf(NMe₂)₃* + HNMe₂", "outcome": "DFT converged a saddle, which in the learned potential leads from the whole precursor to the products. On the way in between the inhibitors, the potential found no hump that lay above both its own top of the reaction and a level 1.1 eV under the gas.", "values": [{"quantity": "energy of the saddle, from the layer and the gas apart", "eV": {"r²SCAN+rVV10": 0.24, "optB88-vdW": -0.04, "rev-vdW-DF2": 0.39}, "agreement": "The slab's 3 methods with dispersion disagree on the sign, and span 0.43 eV, or 179% of r²SCAN+rVV10's value."}, {"quantity": "barrier, from the bound precursor to the saddle", "eV": {"r²SCAN+rVV10": 1.32, "optB88-vdW": 1.29, "rev-vdW-DF2": 1.32}, "agreement": "The slab's 3 methods with dispersion span 0.03 eV, or 2% of r²SCAN+rVV10's value."}, {"quantity": "reaction energy with all the products on the surface, from the layer and the gas apart", "eV": {"r²SCAN+rVV10": -0.61, "optB88-vdW": -0.89, "rev-vdW-DF2": -0.42}, "agreement": "The slab's 3 methods with dispersion agree on the sign, and span 0.47 eV, or 77% of r²SCAN+rVV10's value."}, {"quantity": "reaction energy with its last product in the gas, from the layer and the gas apart", "eV": {"r²SCAN+rVV10": 0.19, "optB88-vdW": -0.04, "rev-vdW-DF2": 0.28}, "agreement": "The slab's 3 methods with dispersion disagree on the sign, and span 0.32 eV, or 168% of r²SCAN+rVV10's value."}], "states": [{"state": "the reaction's top", "energy_eV": 0.24, "lengths_Å": {"H85–N106": 1.38, "Hf104–N78": 2.27, "N78–H85": 1.25, "Hf104–N106": 2.27}, "height_of_its_Hf_above_the_undisturbed_layer's_highest_heavy_atom_Å": 0.2, "bonded_neighbours_Å": {"N78": "H85 1.25, C79 1.30, Hf104 2.27", "H85": "N78 1.25, Hf104 2.30", "Hf104": "N133 2.02, N115 2.05, N124 2.09, N106 2.27, N78 2.27, H85 2.30", "N106": "C105 1.45, C107 1.46, Hf104 2.27"}, "bader_charges_e": {"N78": -1.44, "H85": 0.46, "Hf104": 2.48, "N106": -1.22}, "work_function_eV": 3.82, "dipole_e_Å": 0.42}, {"state": "the products on the surface", "energy_eV": -0.61, "lengths_Å": {"H85–N106": 1.02, "Hf104–N78": 2.06, "N78–H85": 2.76, "Hf104–N106": 2.47}, "height_of_its_Hf_above_the_undisturbed_layer's_highest_heavy_atom_Å": 0.0, "bonded_neighbours_Å": {"N78": "C79 1.28, Hf104 2.06", "H85": "N106 1.02", "Hf104": "N133 2.04, N78 2.06, N124 2.10, N115 2.11, N106 2.47", "N106": "H85 1.02, C105 1.47, C107 1.48, Hf104 2.47"}, "bader_charges_e": {"N78": -1.49, "H85": 0.38, "Hf104": 2.47, "N106": -1.1}, "work_function_eV": 3.54, "dipole_e_Å": 0.58}, {"state": "the surface without what leaves", "energy_eV": 0.19, "lengths_Å": {"Hf104–N78": 1.98}, "height_of_its_Hf_above_the_undisturbed_layer's_highest_heavy_atom_Å": -0.2, "bonded_neighbours_Å": {"N78": "C79 1.28, Hf104 1.98"}, "bader_charges_e": {"N78": -1.53, "Hf104": 2.42}, "work_function_eV": 3.94, "dipole_e_Å": 0.36}]}], "rates": {"celsius": [150, 250, 350], "gas_pressure_Pa": 10, "log10_collisions_with_a_site_per_second": [4.1, 4.1, 4.0], "the_whole_molecule": {"vibrations": "estimated", "entropy_of_adsorption_J_per_mol_K_at_250_C_and_1_bar": -215, "desorption": {"log10_prefactor_per_second_at_250_C": 19.1, "arrhenius_activation_energy_eV_at_250_C": {"r²SCAN+rVV10": 0.97, "rev-vdW-DF2": 0.82, "optB88-vdW": 1.22}, "log10_rate_constant_per_second": {"r²SCAN+rVV10": [7.6, 9.8, 11.3], "rev-vdW-DF2": [9.3, 11.2, 12.5], "optB88-vdW": [4.6, 7.4, 9.2], "spread": [4.7, 3.8, 3.3]}}, "log10_share_of_sites_taken_if_it_did_not_react": {"r²SCAN+rVV10": [-3.4, -5.7, -7.2], "rev-vdW-DF2": [-5.2, -7.1, -8.4], "optB88-vdW": [-0.6, -3.3, -5.2], "spread": [4.6, 3.8, 3.2]}}, "reactions": [{"equation": "Hf(NMe₂)₄ → Hf(NMe₂)₃* + NMe₂*", "note": "By r²SCAN+rVV10 at 150 °C its product mostly falls back, so its rate rests on the assumed further step, and would be higher if that is quicker, as when its parts move apart on the metal or one of them desorbs.", "vibrations": "estimated", "over_its_transition_state_from_the_bound_molecule": {"log10_prefactor_per_second_at_250_C": 9.5, "log10_rate_constant_per_second": {"r²SCAN+rVV10": [-7.6, -4.4, -2.2], "rev-vdW-DF2": [-8.1, -4.7, -2.4], "optB88-vdW": [-5.5, -2.7, -0.7], "spread": [2.6, 2.0, 1.7]}}, "log10_rate_per_site_per_second_if_it_were_the_only_reaction": {"r²SCAN+rVV10": [-18.8, -18.7, -18.6], "rev-vdW-DF2": [-19.8, -19.5, -19.2], "optB88-vdW": [-12.3, -13.3, -14.0], "spread": [7.5, 6.2, 5.2]}}, {"equation": "Hf(NMe₂)₄ → C₈H₂₃HfN₄* + H*, by C–H scission"}, {"equation": "[C₆H₅N]H* + Hf(NMe₂)₄ → [C₆H₅N]Hf(NMe₂)₃* + HNMe₂, where the inhibitor's group is in square brackets", "vibrations": "estimated", "over_its_transition_state_from_the_bound_molecule": {"log10_prefactor_per_second_at_250_C": 10.2, "log10_rate_constant_per_second": {"r²SCAN+rVV10": [-3.6, -1.0, 0.8], "rev-vdW-DF2": [-3.6, -1.0, 0.8], "optB88-vdW": [-3.3, -0.7, 1.0], "spread": [0.3, 0.3, 0.2]}}, "log10_rate_per_site_per_second_if_it_were_the_only_reaction": {"r²SCAN+rVV10": [-7.0, -6.7, -6.4], "rev-vdW-DF2": [-8.8, -8.1, -7.6], "optB88-vdW": [-3.9, -4.0, -4.2], "spread": [4.9, 4.1, 3.4]}}]}}, "run_times": ["annealing of the layer with the learned potential PET-MAD and D3(BJ), 2 runs (103 to 116 atoms): 293 to 362 s each on 16 vCPUs (AMD EPYC, Intel Xeon).", "search for the precursor's poses on the layer with the learned potential PET-MAD and D3(BJ), 2 runs (140 to 153 atoms): 936 to 992 s each on 16 vCPUs (AMD EPYC).", "search for the precursor's reaction in the layer with the learned potential PET-MAD and D3(BJ), 8 runs (140 to 153 atoms): 2,790 to 4,487 s each on 16 vCPUs (AMD EPYC, Intel Xeon).", "r²SCAN+rVV10 relaxation of a molecule in the DFT code, with the learned potential PET-MAD choosing the steps, 2 runs (37 to 41 atoms): 169 to 234 s each on 16 vCPUs (AMD EPYC, Intel Xeon).", "r²SCAN+rVV10 single point of a molecule in the DFT code, with a search for lower electronic states, 2 runs (37 to 41 atoms): 47 to 281 s each on 16 vCPUs (AMD EPYC, Intel Xeon).", "r²SCAN+rVV10 relaxation, with the learned potential PET-MAD choosing the steps, 25 runs (103 to 153 atoms): 62 to 963 s each on 16 vCPUs (AMD EPYC, Intel Xeon).", "anneals by molecular dynamics, and relaxations with a learned potential, and not DFT, 12 runs (140 to 153 atoms): 64 to 190 s each on one shared H100.", "r²SCAN+rVV10 single point, with a search for lower electronic states, 19 runs (103 to 153 atoms): 628 to 1,921 s each on 16 vCPUs (AMD EPYC, Intel Xeon).", "r²SCAN+rVV10 search for a saddle in the DFT code, with the learned potential PET-MAD choosing the steps, 9 runs (140 to 153 atoms): 284 to 1,613 s each on 16 vCPUs (AMD EPYC, Intel Xeon).", "rev-vdW-DF2 single point, with a search for lower electronic states, 19 runs (103 to 153 atoms): 248 to 1,156 s each on 16 vCPUs (AMD EPYC, Intel Xeon).", "optB88-vdW single point, with a search for lower electronic states, 19 runs (103 to 153 atoms): 280 to 1,857 s each on 16 vCPUs (AMD EPYC, Intel Xeon).", "rev-vdW-DF2 single point of a molecule in the DFT code, with a search for lower electronic states, 2 runs (37 to 41 atoms): 23 to 110 s each on 16 vCPUs (AMD EPYC, Intel Xeon).", "optB88-vdW single point of a molecule in the DFT code, with a search for lower electronic states, 2 runs (37 to 41 atoms): 24 to 45 s each on 16 vCPUs (AMD EPYC).", "r²SCAN+rVV10 relaxation of a molecule in the DFT code, with the learned potential PET-MAD choosing the steps (10 atoms): 28 s on 8 vCPUs (AMD EPYC).", "r²SCAN+rVV10 single point of a molecule in the DFT code, with a search for lower electronic states (10 atoms): 24 s on 8 vCPUs (AMD EPYC).", "rev-vdW-DF2 single point of a molecule in the DFT code, with a search for lower electronic states (10 atoms): 25 s on 8 vCPUs (Intel Xeon).", "optB88-vdW single point of a molecule in the DFT code, with a search for lower electronic states (10 atoms): 25 s on 8 vCPUs (Intel Xeon)."]}